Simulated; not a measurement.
{"property": "migration barrier of a dopant or an impurity", "host": "GeO2", "host_structure": "α-quartz", "guest": "Mg", "defect": "interstitial Mg", "charge": 2, "unpaired_electrons": 0, "choice_of_charge": "Only this charge was tried. It needn't be the stable one at a given Fermi level.", "definition": "The highest point of the lowest path that was found on which the guest can travel without end in at least one direction, counted from the defect's lowest form (a form is a relaxed local minimum), at a fixed charge and spin. As for diffusion in equilibrium, the path needn't pass through that form, though a guest that starts there has to get out of it first. The guest may take a host atom's site while that atom stays beside it (within 3.3 Å for the lowest form, unless the path has a lower one, and about 4.7 Å on the way, or 0.3 Å more in the larger cell). It leaves out the energy to form the defect, and any trapping at others.", "method": "Plane-wave PAW DFT in our DFT code, on the host's r²SCAN lattice, with the supercell fixed and all atoms free. Forms were relaxed from many starts and joined by climbing-image elastic bands, in r²SCAN at 420 eV, in 72 sites with one mean-value k-point. The search then went on from its low forms and hops in 243 sites with the Γ point. In all it took 93 relaxations and 44 bands in r²SCAN. r²SCAN's barrier is from single points on the deciding structures, at 520 eV with one mean-value k-point. HSE06's adds to each of those the change from r²SCAN to HSE06 in the 72-site cell, where both relaxed the forms and the bands. HSE06 had no search of its own. The barrier has no spin polarisation. Single points at 420 eV, with the searches' k-points, then tested the lowest form and the highest saddle against r²SCAN's triplet and, if that lay under 2.5 eV above, against a start with opposite spins. Warnings about magnetism can come from those. A charged cell has a uniform background, and no correction, which would nearly cancel in a barrier. There is no zero-point, thermal, spin–orbit or added dispersion term.", "known_errors": "Against measured barriers of interstitials, r²SCAN missed 13 in covalent semiconductors, mostly silicon, by 0.11 eV on average (at worst 0.75 too low); 5 of H, Li and He in TiO₂, SnO₂ and In₂O₃ by 0.42 eV on average (at worst 1.15 too low); and 10 loosely measured ones, most in nitrides, by 0.43 eV on average (at worst 1.15 too low). HSE06 did about as well. None was of a halogen or in HfO₂, ZrO₂ or Al₂O₃, and a measured barrier can include trapping or be along a harder direction. The search can miss a lower form or path. A second one, with other random starts and twice the effort, moved 3 of 97 barriers by over 0.1 eV. VASP, on the same structures, came within 0.02 eV of 18 r²SCAN barriers of closed-shell defects in hosts with a gap, on average, and 0.11 at worst.", "migration_barrier_eV": {"r2SCAN": 0.14, "HSE06": 0.14}, "r2SCAN_barrier_is_for_travel": "along [0 0 1]", "directions": {"about": "These are r²SCAN's as relaxed, and those by extent count from form A. Directions and planes are in the conventional cell, and stand for their equivalents, which together may span more dimensions than one path does. All but the lowest had a lighter search, and so are upper bounds.", "r2SCAN_barriers_by_extent_of_travel_eV": {"along [0 0 1]": 0.14, "in all three dimensions": 1.58}}, "path": {"about": "Structures and energies here are r²SCAN's as relaxed, before the final single points, and energies count from form A. A letter stands for all of a form's copies by symmetry, and a hop may be taken either way. Up to five of the lowest forms are listed, with those on the path. Other atoms than those named may lie well off their sites.", "forms": {"A": {"r2SCAN_energy_eV": 0.0, "is": "Mg between the sites. Nearest to the guest are 6 O at 2.03 to 2.29 Å."}, "B": {"r2SCAN_energy_eV": 0.06, "is": "Mg between the sites. Nearest to the guest are 4 O at 1.97 to 1.99 Å."}}, "hops": [{"hop": 1, "between": ["B", "B"], "largest_moves": "Mg by 1.9 Å", "r2SCAN_energies_along_it_eV": [0.06, 0.08, 0.14, 0.11, 0.07, 0.06], "is_the_highest": true}], "a_sequence_of_hops_that_repeats": [1], "at_the_highest_saddle": "Nearest to the guest are 4 O at 1.98 to 2.16 Å and 2 O at 2.45 Å.", "r2SCAN_top_of_the_lowest_path_found_that_passes_through_A_as_relaxed_eV": 0.3}, "r2SCAN_as_relaxed_by_sites_in_the_supercell_eV": {"72": 0.14, "243": 0.14, "72, for the larger cell's form and saddle": 0.15}, "structures": {"about": "The cells are the host's r²SCAN ones. The atoms are those within 4.5 Å of the guest, in Å from it, as r²SCAN relaxed them. The saddle needn't lie beside the lowest form.", "space_group": "P3_121 (152)", "conventional_cell_ang": [[4.986, 0.0, 0.0], [-2.493, 4.318, 0.0], [0.0, 0.0, 5.677]], "supercell_ang": [[-7.48, 12.955, 0.0], [-7.48, -12.955, 0.0], [0.0, 8.637, 17.032]], "lowest_form": ["Mg 0.00 0.00 0.00", "O 2.00 0.09 0.37", "O -1.08 -1.68 -0.37", "O -0.28 1.66 1.30", "O -1.29 1.08 -1.30", "O -0.92 -0.70 1.98", "O 1.07 0.45 -1.98", "Ge -2.24 -1.34 0.97", "Ge 2.28 1.27 -0.98", "Ge -0.41 0.76 2.86", "Ge -0.45 0.73 -2.86", "O -3.23 -0.04 0.41", "O 1.65 2.78 -0.41", "Ge -3.04 1.08 -0.93", "Ge 0.59 3.17 0.93", "Ge 3.04 -1.24 0.97", "Ge -0.45 -3.26 -0.97", "O 1.91 -2.46 1.46", "O 1.18 -2.89 -1.46", "O 1.21 0.45 3.39", "O -0.99 -0.82 -3.40", "O -0.59 -4.26 0.44", "O 3.99 -1.62 -0.44", "O -0.55 4.36 0.39", "O -3.50 2.65 -0.39", "O -3.17 -2.63 1.56", "O 3.87 1.43 -1.56", "O 1.44 3.50 2.40", "O -3.75 0.50 -2.40"], "highest_saddle": ["Mg 0.00 0.00 0.00", "O 0.46 -1.88 0.43", "O 0.46 1.88 -0.43", "O -1.54 -0.58 1.40", "O -1.54 0.58 -1.40", "O 1.16 -1.02 -1.91", "O 1.16 1.02 1.91", "Ge -1.17 -2.29 1.05", "Ge -1.17 2.29 -1.05", "Ge 1.48 -2.48 -0.94", "Ge 1.48 2.48 0.94", "O -1.96 -2.78 -0.40", "O -1.96 2.78 0.40", "Ge 2.28 -0.08 2.78", "Ge 2.27 0.08 -2.78", "O 3.30 -0.47 1.42", "O 3.30 0.47 -1.42", "Ge -2.59 -0.04 2.78", "Ge -2.59 0.04 -2.78", "O 1.26 -1.39 3.31", "O 1.26 1.39 -3.31", "O 3.10 -2.68 -0.40", "O 3.10 2.68 0.40", "O -1.28 -3.21 2.48", "O -1.28 3.21 -2.48", "O 0.87 -3.95 -1.56", "O 0.87 3.95 1.56", "O -3.60 -1.25 -2.23", "O -3.60 1.25 2.23", "Ge -3.60 2.42 0.93", "Ge -3.60 -2.42 -0.93", "O -1.59 0.38 4.13", "O -1.59 -0.38 -4.13"]}, "warnings_in_any_run_including_those_set_aside": {"cutoff_below_recommended": "The cutoff of 420 eV is below the recommended 500 eV.", "neb_end_point": "The last end point is at least 0.042 eV higher than another geometry on the same side of the energy maximum, so the barrier from this end point is underestimated.", "lost_moment": "An atom or the cell lost its initial magnetic moment."}, "run_times": ["a first look at one charge, with several r²SCAN relaxations side by side, in our DFT code (73 atoms): 108 s on 16 vCPUs (AMD EPYC).", "a stretch of the search, which is many r²SCAN relaxations and elastic bands, in our DFT code, 2 runs (73 to 244 atoms): 1,161 to 2,824 s each on 16 vCPUs (AMD EPYC).", "r²SCAN single point, in our DFT code, 2 runs (73 atoms): 18 s each on 16 vCPUs (AMD EPYC).", "r²SCAN single point, at the higher cutoff and on the finer mesh, in our DFT code, 4 runs (244 atoms): 71 to 77 s each on 16 vCPUs (AMD EPYC).", "relaxations in r²SCAN and then in HSE06, in our DFT code, 2 runs (73 atoms): 55 to 61 s each on 16 vCPUs (AMD EPYC).", "elastic bands in r²SCAN and then in HSE06, with their ends' relaxations, in our DFT code, 2 runs (73 atoms): 272 to 288 s each on 16 vCPUs (AMD EPYC).", "HSE06 single point, in our DFT code (73 atoms): 45 s on 16 vCPUs (AMD EPYC).", "r²SCAN single points that test a closed shell against spin-polarised states, in our DFT code, 3 runs (73 to 244 atoms): 43 to 205 s each on 16 vCPUs (AMD EPYC, Intel Xeon)."]}